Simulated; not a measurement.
{"formula": "Hg2PCl", "space_group": "Pmma", "property": "orbital make-up of the electronic states", "method": {"name": "r²SCAN+rVV10, with Löwdin's projections of the states", "program": "our DFT code", "known_error": "In our tests on 61 crystals, our DFT code and VASP agreed within 0.05 eV on a centre and 1 point on a share nine times in ten, but another choice of orbitals often changes a share by 10 to 60% of itself, and typically moves a centre by 0.1 eV, or by 0.3 for an early metal's d and 0.7 for a metal's p."}, "notes": ["Our DFT code projects the states on free atoms' orbitals, made orthogonal by Löwdin's method, and our own script averages over energy, so counts and shares are approximate.", "A shell's centre is the mean energy of the middle 80% of its filled states, over all its element's atoms, and its marks are the means around their 10% and 90% points. Its count includes its share of the bonds, so a formally empty shell has one too.", "Energies are from the valence-band top, and states are counted down to −17 eV. A shell may have gaps between its marks, so its centre is a mean and needn't be a level. Weight in a distant band can pull a mark far out, and the centre too.", "The shares of the highest filled and the lowest empty state are means over any states that are degenerate with them. Those within 0.3 eV can differ, since a flatter band nearby can outweigh that state.", "These states are calculated without spin–orbit coupling, which would split Hg 5d.", "The remaining notes are on the crystal's structure and ground state.", "The gap in r²SCAN+rVV10 is typically 20 to 30% too narrow, by our tests."], "caution": "Some of these results are doubtful; see the notes after them.", "structure": {"cell": {"a": 7.014, "b": 4.551, "c": 6.667}, "sites": [["Hg", "2a", 0, 0, 0], ["Hg", "2f", 0.25, 0.5, 0.3768], ["P", "2e", 0.25, 0, 0.2479], ["Cl", "2f", 0.25, 0.5, 0.7747]], "relaxed_in": "r²SCAN+rVV10", "starting_structure": "a calculated one from the Alexandria database"}, "values": {"filled_shells": {"Hg 5d": {"electrons_per_atom": 9.9, "centre_eV": -6.12, "lower_mark_eV": -7.1, "upper_mark_eV": -5.1}, "P 3p": {"electrons_per_atom": 4.2, "centre_eV": -2.27, "lower_mark_eV": null, "upper_mark_eV": -0.5}, "Cl 3p": {"electrons_per_atom": 5.7, "centre_eV": -1.99, "lower_mark_eV": -4.2, "upper_mark_eV": -0.8}}, "shares_within_0.3_eV_of_the_valence_band_top_percent": {"P 3p": 70, "Cl 3p": 13, "Hg 5d": 11, "the rest": 6}, "shares_within_0.3_eV_of_the_conduction_band_bottom_percent": {"P 3p": 7, "Hg 5d": 6, "Cl 3p": 5, "the rest": 83}, "shares_of_the_highest_filled_state_percent": {"P 3p": 78, "Hg 5d": 13, "Cl 3p": 4, "the rest": 5}, "shares_of_the_lowest_empty_state_percent": {"Hg 5d": 6, "Cl 3p": 4, "P 3p": 2, "the rest": 88}}, "ground_state": {"method": "r²SCAN+rVV10", "program": "our DFT code", "energy_above_hull_meV_per_atom": 38, "magnetic_order": "none"}, "notes_on_the_results": {"notes": ["Part of P 3p lies far down, among the s bands, which pull its lower mark down to −7.0 eV, so that isn't given as a value.", "The rest of the states lies in shells that aren't named, such as most elements' outer s, or in no orbital, as between the atoms. At the conduction-band bottom it is so large that the named shells are a poor description. Most metals' empty p shells aren't projected on, so their neighbours' counts and shares take in part of that weight.", "The remaining notes are on the crystal's structure and ground state.", "The crystal's relaxation began in space group P2_1/c with 16 atoms in the primitive cell, and ended within 0.03 Å of the higher symmetry of space group Pmma."]}, "run_times": {"this_property": ["Our DFT code, r²SCAN+rVV10 single point with density of states (8 atoms, 96 k-points, 864-point k-mesh for the density of states): 33 s on 16 vCPUs (Intel Xeon)."]}}